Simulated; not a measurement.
{"formula": "C34H30N4O12", "space_group": "P-1", "property": "refractive index and optical absorption", "method": {"name": "r²SCAN+rVV10 by independent particles, moved to HSE06's gap, without excitons, local fields, phonons or spin–orbit coupling", "program": "dft", "known_error": "In our tests on three crystals of molecules or rare-gas atoms the refractive index was 6 to 9% too high, partly because their relaxed cells are denser than the measured ones."}, "notes": ["Local fields, which are strong in a molecule or a molecular ion, would lower the index most along its bonds, and can halve the birefringence, though they hardly changed a carbonate's.", "The onsets rest on HSE06's gap, which is too narrow in such crystals, and leave out excitons, which lower a real edge and so take back much of that error, or reverse it. In our two tests, that gap lay 0.3 and 0.4 eV above the measured edge of absorption.", "Coordinates of k are in the reciprocal axes of the conventional cell."], "caution": "The crystal's structure or ground state is in some doubt; see the notes after the results.", "values": {"refractive_index_at_long_wavelengths": 1.88, "electronic_permittivity": 3.55, "refractive_index_at_589_nm": 2.02, "refractive_index_at_589_nm_by_polarisation": {"at 20° from a": 1.6, "at 47° from c": 2.03, "at 38° from b": 2.37}, "birefringence_at_long_wavelengths": 0.594, "birefringence_at_589_nm": 0.778, "abbe_number": null, "onset_of_direct_absorption_at_1_per_μm_eV": 2.53, "onset_above_band_gap_eV": 0.08, "onset_of_direct_absorption_at_10_per_μm_eV": 2.85, "direct_absorption_at_589_nm_per_μm": 0, "efficiency_of_an_ideal_solar_cell_0.5_μm_thick_by_direct_absorption_percent": 11.1}, "structure": {"cell": {"a": 6.824, "b": 10.149, "c": 11.477, "alpha": 86.27, "beta": 76.83, "gamma": 73.76}, "sites": [["C", "2i", 0.0327, 0.0606, 0.387], ["C", "2i", 0.0602, 0.1213, 0.2644], ["C", "2i", 0.0868, 0.0328, 0.5881], ["C", "2i", 0.121, 0.0937, 0.4762], ["C", "2i", 0.1118, 0.6773, 0.1928], ["C", "2i", 0.1299, 0.5411, 0.1806], ["C", "2i", 0.1667, 0.7592, 0.0923], ["C", "2i", 0.2073, 0.4798, 0.0657], ["C", "2i", 0.2435, 0.7031, 0.9805], ["C", "2i", 0.2506, 0.1938, 0.4584], ["C", "2i", 0.2668, 0.562, 0.9637], ["C", "2i", 0.3032, 0.2905, 0.9433], ["C", "2i", 0.3283, 0.149, 0.9274], ["C", "2i", 0.363, 0.3732, 0.8418], ["C", "2i", 0.4105, 0.0924, 0.8159], ["C", "2i", 0.4464, 0.3109, 0.7276], ["C", "2i", 0.4696, 0.1739, 0.7157], ["H", "2i", 0.0538, 0.7235, 0.2808], ["H", "2i", 0.0999, 0.6133, 0.4882], ["H", "2i", 0.0868, 0.4785, 0.2571], ["H", "2i", 0.1555, 0.0551, 0.6583], ["H", "2i", 0.1449, 0.8676, 0.1057], ["H", "2i", 0.1681, 0.2644, 0.1694], ["H", "2i", 0.277, 0.0896, 0.0045], ["H", "2i", 0.283, 0.7648, 0.9026], ["H", "2i", 0.2551, 0.4695, 0.489], ["H", "2i", 0.3209, 0.6331, 0.5928], ["H", "2i", 0.3709, 0.6192, 0.723], ["H", "2i", 0.4296, 0.9844, 0.8023], ["H", "2i", 0.496, 0.373, 0.6523], ["H", "2i", 0.4783, 0.7758, 0.6168], ["H", "2i", 0.4661, 0.8745, 0.3713], ["O", "2i", 0.0111, 0.0768, 0.1824], ["O", "2i", 0.1441, 0.2244, 0.2556], ["O", "2i", 0.1745, 0.3098, 0.5015], ["O", "2i", 0.2461, 0.5671, 0.4882], ["O", "2i", 0.3589, 0.6811, 0.6534], ["O", "2i", 0.4439, 0.1455, 0.4034], ["N", "2i", 0.2253, 0.3465, 0.0522], ["N", "2i", 0.3426, 0.5069, 0.8541]], "relaxed_in": "r²SCAN+rVV10", "starting_structure": "a measured one from the Crystallography Open Database"}, "ground_state": {"method": "r²SCAN+rVV10", "program": "dft", "energy_above_hull_meV_per_atom": 186, "magnetic_order": "none"}, "notes_on_the_results": {"notes": ["Every transition is moved up by 0.62 eV, which makes the least direct gap 2.53 eV, as in HSE06. The band gap in HSE06 is 2.45 eV, and without phonons nothing is absorbed between the two.", "The transition across r²SCAN+rVV10's least direct gap, at the zone-boundary point k = (0, 0.5, 0.5), is weak: its Kane energy 2|p|²/m is 0.15 eV, as a mean over polarisations. The first transition at that point whose mean Kane energy is 1 eV or more lies 1.10 eV higher.", "Some polarisation reaches 1 per μm at 2.53 eV, and each has done so by 3.33 eV. But they don't all reach it at once until 3.74 eV.", "Up to 10 eV, the mean ε₂, smoothed by 0.1 eV, has 6 peaks, of which the lowest in energy and the most prominent are 0.98 at 2.9 eV, 7.0 at 3.7 eV, 4.5 at 4.8 eV and 3.3 at 5.6 eV.", "The mean index rises by 0.3187 from 656 to 486 nm, for an Abbe number of 3.2, which doesn't count, since the crystal absorbs at or near those wavelengths.", "Sunlight (AM1.5G) offers 6.9 mA/cm² above the band gap of 2.45 eV, of which a film 500 nm thick on a mirror, with no reflection at its front, absorbs 5.6 by direct transitions. With only the radiative loss of a perfect absorber with that gap, a film's efficiency would be 11.1%.", "The remaining notes are on the crystal's structure and ground state.", "Its volume ends 7% smaller than in the measured structure from which it began. The calculation leaves out thermal and zero-point expansion.", "In our tests on crystals of molecules, so narrow a gap in r²SCAN+rVV10 was typically 25 to 40% narrower than HSE06's, which may itself be too narrow."]}, "run_times": {"this_property": ["HSE06 single point with band energies (80 atoms, 12 k-points, bands at 4 k-points): 43 s on 32 vCPUs (Intel Xeon).", "r²SCAN+rVV10 single point with independent-particle optics (80 atoms, 30 k-points, 314 bands, k·p interpolation between the k-points): 2.3 min on 16 vCPUs (Intel Xeon).", "r²SCAN+rVV10 single point with independent-particle optics (80 atoms, 30 k-points, 1 k-point for the optics, 102 empty bands): 85 s on 16 vCPUs (Intel Xeon).", "Together these used 82 vCPU-minutes."]}}